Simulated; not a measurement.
{"formula": "Mn2Sb2O7", "space_group": "Fd-3m", "property": "band gap and magnetic moments under pressure", "method": {"name": "r²SCAN+U (U = 1.7 eV on Mn), from cells of slightly less and more volume with the shape and atoms relaxed, at 0 K", "program": "dft", "known_error": "In our tests of r²SCAN on nine mostly stiff crystals without moments, the gap's dE/d ln V was on average 1.0 eV from the measured one and its dE/dP 7 meV per GPa, though a soft crystal's error per GPa can be many times that, and those tests say nothing of a magnet's slopes."}, "notes": ["The slopes leave out spin–orbit coupling, which can change them.", "The remaining notes are on the crystal's structure and ground state.", "A real form can lie above another if it is made at high pressure or temperature. DFT can also misrank two forms, as r²SCAN puts rutile above anatase, and hcp Co above bcc.", "In our tests on oxides of divalent Mn or Ni, the gap in r²SCAN with a U was mostly too narrow, by up to 1.8 eV.", "r²SCAN+U can choose the wrong magnetic order, or give one to a crystal that really has none."], "caution": "The crystal's structure or ground state is in some doubt; see the notes after the results.", "structure": {"origin_choice": 2, "cell": {"a": 10.164}, "sites": [["Mn", "16c", 0, 0, 0], ["Sb", "16d", 0.5, 0.5, 0.5], ["O", "8a", 0.125, 0.125, 0.125], ["O", "48f", 0.4235, 0.125, 0.125]], "relaxed_in": "r²SCAN+U (U = 1.7 eV on Mn)", "starting_structure": "a calculated one from the Materials Project"}, "values": {"gap_slope_with_pressure_meV_per_GPa": 31.7, "gap_slope_with_log_volume_eV": -5.51, "least_direct_gap_slope_with_log_volume_eV": -5.54, "log_moment_slope_with_log_volume": 0.08, "hydrostatic_bulk_modulus_GPa": 174}, "ground_state": {"method": "r²SCAN+U", "program": "dft", "energy_above_hull_meV_per_atom": 33, "band_gap_eV": 0.85, "band_gap_with_spin_orbit_eV": 0.85, "magnetic_order": "antiferromagnetic"}, "notes_on_the_results": {"notes": ["With 2% less and more volume (steps of 0.02 in ln V), and the shape and atoms relaxed, in the same magnetic order, the pressure changes by +3.63 and −3.33 GPa, which is a bulk modulus of 174 GPa.", "The r²SCAN+U gap changes by +109 meV when squeezed and by −112 meV when stretched, so dE/d ln V is −5.51 eV and dE/dP is 31.7 meV per GPa.", "The least direct gap changes by +109 meV when squeezed and by −112 meV when stretched, so its dE/d ln V is −5.54 eV and its dE/dP is 31.8 meV per GPa.", "The integral of the spin density's size, which is 0.90 μB per atom, changes by −0.16% when squeezed and by +0.15% when stretched, so d ln m/d ln V is 0.08.", "The remaining notes are on the crystal's structure and ground state.", "Another structure of this formula, a measured one (COD 8104321) in space group P3_121, lies 12 meV per atom below the crystal."]}, "run_times": {"this_property": ["r²SCAN+U relaxation in a fixed cell, 5 runs (44 atoms, 72 k-points, spin-polarised): from 56 s (2 steps) to 1.8 min (4 steps) on 16 vCPUs (AMD EPYC), summing to 7.3 min.", "r²SCAN+U single point with band energies, 3 runs (44 atoms, 72 k-points, bands at 21 k-points, spin-polarised): 35 to 47 s each on 16 vCPUs (AMD EPYC), summing to 2.0 min.", "Together these used 2.5 vCPU-hours."]}}